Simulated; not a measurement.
{"formula": "MnGaCr2Te6", "space_group": "R3", "property": "magnetic ground state among collinear orders", "method": {"name": "r²SCAN+rVV10", "program": "dft", "known_error": "On metals of V to Ni other than oxides and halides in our tests, it told rightly whether a magnet has a net moment or is an antiferromagnet in 82 of 96, made strong magnets' net moments 14% too large on average, and gave moments to 13 of 22 that have no magnetic order. Its competing phases and elements may have used any of our builds. Put on one zero, their energies agreed within 0.13 meV per atom in nine of ten, but about one magnetic run in fifty ended in another state."}, "notes": ["The moments are spins alone, and a site's is that within a sphere whose radius is about 0.4 of its atom's shortest bond.", "A label such as Cr1 counts that element's sites, in the structure's order.", "The values with spin–orbit coupling rest on a further run, with no atom moved and the spins started along c. All the others leave it out.", "The polarisation is averaged over about 0.1 eV.", "Moments that are too large can reverse the polarisation's sign, as they do in iron.", "In our tests, without rVV10, r²SCAN made most magnetic metals' net moments too large, a few by over half. A weak moment can be several times too large, and even a large one may not be real."], "caution": "Some of these results are doubtful; see the notes after them.", "values": {"magnetic_order": "ferromagnetic", "kind_of_order_is_decided_in_this_method": true, "net_moment_μB_per_formula_unit": 10.0, "magnetisation_T": 0.45, "site_moments_μB": {"Mn": 4.02, "Ga": 0.08, "Cr1": 3.27, "Cr2": 3.24, "Te1": -0.17, "Te2": -0.14}, "spin_polarisation_at_fermi_level_percent": 99, "with_spin_orbit": {"sizes_of_spin_moments_μB": {"Mn": 4.03, "Cr": 3.26, "Te": 0.15}, "net_spin_moment_μB_per_formula_unit": 10.08}, "without_it_on_the_same_k_points": {"sizes_of_spin_moments_μB": {"Mn": 4.02, "Cr": 3.25, "Te": 0.15}, "net_spin_moment_μB_per_formula_unit": 10.0}, "list_of_orders": [{"order": "parallel spins", "energy_meV_per_magnetic_atom": 0}, {"order": "spins opposed in all of the Cr1–Mn pairs at 3.60 Å, none of the Cr2–Mn pairs at 4.04 Å, none of the Cr1–Cr2 pairs at 5.03 Å and all at 5.12 Å", "energy_meV_per_magnetic_atom": 65}, {"order": "spins opposed in none of the Cr1–Mn pairs at 3.60 Å, 1/3 of the Cr2–Mn pairs at 4.04 Å, 1/3 of the Cr1–Cr2 pairs at 5.03 Å and 1/3 at 5.12 Å", "energy_meV_per_magnetic_atom": 67}, {"order": "Cr opposed to Mn (spins opposed in all of the Cr1–Mn pairs at 3.60 Å, all of the Cr2–Mn pairs at 4.04 Å, none of the Cr1–Cr2 pairs at 5.03 Å and none at 5.12 Å)", "energy_meV_per_magnetic_atom": 94}]}, "structure": {"cell": {"a": 6.957, "c": 18.632}, "sites": [["Mn", "3a", 0, 0, 0], ["Ga", "3a", 0, 0, 0.4922], ["Cr", "3a", 0, 0, 0.1933], ["Cr", "3a", 0, 0, 0.6892], ["Te", "9b", -0.0015, 0.6884, 0.5964], ["Te", "9b", 0.0314, 0.3542, 0.7627]], "relaxed_in": "r²SCAN+rVV10", "starting_structure": "a calculated one from the Alexandria database"}, "ground_state": {"method": "r²SCAN+rVV10", "program": "dft", "energy_above_hull_meV_per_atom": 92}, "notes_on_the_results": {"notes": ["By their coarse meshes of k-points, the list's energies can be several meV off.", "This is the lowest state found from 16 collinear starts. The list's distances and energies, per Mn or Cr atom, are from rougher runs with fewer k-points, on the structure relaxed from parallel spins. With the two compared states relaxed and with the full k-points, the best other state (spins opposed in none of the Cr1–Mn pairs at 3.60 Å, 1/3 of Cr2–Mn at 4.04 Å, 1/3 of Cr1–Cr2 at 5.03 Å and 1/3 at 5.12 Å) lies 63 meV per Mn or Cr atom higher. The list leaves out further states, from +70 up.", "The Mn ions lie on a symmetry axis and, by a rough count from the net moment, may have their d level partly filled, and no run started from a Jahn–Teller distortion that alternates from ion to ion. So r²SCAN+rVV10 could have missed a gap that needs such a distortion, or an order of the orbitals or charges.", "The minority spin has a gap of 0.22 eV, with the Fermi level within 0.05 eV of its lower edge."]}}